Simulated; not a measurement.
{"series": "CdI₂-type ZnBr₂ on one layer, parallel, on a common lattice", "what_changes": "the lower layer", "about": "These values are gathered from the members' own records, and the series may have further members that aren't given here. A pair of members is compared in the methods that have both. The methods disagree on it if two put it in opposite orders, each by more than any stated margin, and it's otherwise too close to tell if one is within that margin. Signs are counted likewise. A percentage is null where the mean size is within the margin. Agreement between methods doesn't show that they're right.", "quantities": [{"quantity": "the barrier to sliding out of the lower hollow, in meV per cell"}, {"quantity": "the binding energy, in meV/Å²"}, {"quantity": "the spacing in the lower hollow, in Å", "methods_and_checks": ["Plane-wave PAW DFT in VASP, for free-standing layers with static nuclei, each in its method's own structure. Any values in HSE06 or the RPA are instead single points on the r²SCAN+rVV10 structures. Each layer's type of structure is assumed, and it may never have been made in that form. r²SCAN+rVV10's steps are 10% off measured ones in bilayers and 20% in thicker stacks, for BN and dichalcogenides. It puts MoS₂'s above those of WS₂, MoSe₂ and WSe₂, where the one study of all four puts it lowest. Barriers, binding energies and gaps weren't checked against measurements, and the one wall's width that was is 51% too large. "], "members": [{"member": "CdI₂-type ZnBr₂", "note": "Its own record lists a doubt.", "r²SCAN+rVV10": 3.293, "LDA": 3.14}, {"member": "GaSe", "note": "Its own record lists a doubt.", "r²SCAN+rVV10": 3.321, "LDA": 3.146}, {"member": "HfSe₂", "note": "Its own record lists a doubt.", "r²SCAN+rVV10": 3.217, "LDA": 3.012}, {"member": "PtSe₂", "r²SCAN+rVV10": 3.236, "LDA": 3.036}, {"member": "SnSe₂", "note": "Its own record lists a doubt.", "r²SCAN+rVV10": 3.261, "LDA": 3.051}, {"member": "SnS₂", "r²SCAN+rVV10": 3.194, "LDA": 2.997}, {"member": "ZrSe₂", "note": "In LDA a gap is under 0.15 eV, or closed. So small a gap is rough, since the k-mesh and the smearing can move it by a few hundredths of an eV or more. Its own record lists a doubt.", "r²SCAN+rVV10": 3.187, "LDA": 2.98}, {"member": "ZrS₂", "r²SCAN+rVV10": 3.147, "LDA": 2.953}], "agreement": {"margin": 0.005, "all methods": {"on_each_member's_sign": {"agree": 8, "disagree": 0}, "on_each_pair's_order": {"agree": 26, "disagree": 0, "too_close_to_tell": 2}}, "LDA against r²SCAN+rVV10": {"on_each_member's_sign": {"agree": 8, "disagree": 0}, "on_each_pair's_order": {"agree": 28, "disagree": 0}, "mean_difference": -0.193, "mean_absolute_difference_as_percent_of_the_mean_size": 6.0, "mean_absolute_difference_in_changes_between_members_as_percent_of_their_mean_size": 30.2}}}, {"quantity": "the gap in the hollow that is lower in r²SCAN+rVV10, in eV", "methods_and_checks": ["Plane-wave PAW DFT in VASP, for free-standing layers with static nuclei, each in its method's own structure. Any values in HSE06 or the RPA are instead single points on the r²SCAN+rVV10 structures. Each layer's type of structure is assumed, and it may never have been made in that form. r²SCAN+rVV10's steps are 10% off measured ones in bilayers and 20% in thicker stacks, for BN and dichalcogenides. It puts MoS₂'s above those of WS₂, MoSe₂ and WSe₂, where the one study of all four puts it lowest. Barriers, binding energies and gaps weren't checked against measurements, and the one wall's width that was is 51% too large. "], "members": [{"member": "CdI₂-type ZnBr₂", "note": "Its own record lists a doubt.", "r²SCAN+rVV10": 3.976, "LDA": 3.283, "HSE06": 4.739}, {"member": "GaSe", "note": "Its own record lists a doubt.", "r²SCAN+rVV10": 2.441, "LDA": 2.021, "HSE06": 2.918}, {"member": "HfSe₂", "note": "Its own record lists a doubt.", "r²SCAN+rVV10": 0.898, "LDA": 0.25, "HSE06": 1.246}, {"member": "PtSe₂", "r²SCAN+rVV10": 1.608, "LDA": 1.398, "HSE06": 1.957}, {"member": "SnSe₂", "note": "Its own record lists a doubt.", "r²SCAN+rVV10": 1.075, "LDA": 0.65, "HSE06": 1.444}, {"member": "SnS₂", "r²SCAN+rVV10": 1.977, "LDA": 1.504, "HSE06": 2.488}, {"member": "ZrSe₂", "note": "In LDA a gap is under 0.15 eV, or closed. So small a gap is rough, since the k-mesh and the smearing can move it by a few hundredths of an eV or more. Its own record lists a doubt.", "r²SCAN+rVV10": 0.74, "LDA": 0.153, "HSE06": 1.092}, {"member": "ZrS₂", "r²SCAN+rVV10": 1.583, "LDA": 1.0, "HSE06": 2.081}]}, {"quantity": "the size of the change in the potential's step between the two hollow stackings, in mV", "methods_and_checks": ["Plane-wave PAW DFT in VASP, for free-standing layers with static nuclei, each in its method's own structure. Any values in HSE06 or the RPA are instead single points on the r²SCAN+rVV10 structures. Each layer's type of structure is assumed, and it may never have been made in that form. r²SCAN+rVV10's steps are 10% off measured ones in bilayers and 20% in thicker stacks, for BN and dichalcogenides. It puts MoS₂'s above those of WS₂, MoSe₂ and WSe₂, where the one study of all four puts it lowest. Barriers, binding energies and gaps weren't checked against measurements, and the one wall's width that was is 51% too large. "], "members": [{"member": "GaSe", "note": "Its own record lists a doubt.", "r²SCAN+rVV10": 18.0, "LDA": 37.6, "HSE06-D3(BJ)": 15.3}, {"member": "HfSe₂", "note": "Its own record lists a doubt.", "r²SCAN+rVV10": 42.0, "LDA": 72.8, "HSE06-D3(BJ)": 34.1}, {"member": "PtSe₂", "r²SCAN+rVV10": 58.5, "LDA": 92.4, "HSE06-D3(BJ)": 53.2}, {"member": "SnSe₂", "note": "Its own record lists a doubt.", "r²SCAN+rVV10": 12.3, "LDA": 22.1, "HSE06-D3(BJ)": 9.6}, {"member": "SnS₂", "r²SCAN+rVV10": 21.5, "LDA": 49.7}, {"member": "ZrSe₂", "note": "In LDA a gap is under 0.15 eV, or closed. So small a gap is rough, since the k-mesh and the smearing can move it by a few hundredths of an eV or more. Its own record lists a doubt.", "r²SCAN+rVV10": 46.9, "LDA": 82.8, "HSE06-D3(BJ)": 39.2}, {"member": "ZrS₂", "r²SCAN+rVV10": 29.8, "LDA": 64.1, "HSE06-D3(BJ)": 19.9}]}]}